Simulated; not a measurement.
{"formula": "Ag2InSe3", "space_group": "Cc", "property": "relaxed structure and formation energy", "method": {"name": "r²SCAN+rVV10", "program": "dft"}, "notes": ["A learned potential took the relaxation's first steps, and DFT finished it. No distortion of lower symmetry was looked for, except any that an order of spins or orbitals brings, so the crystal may be unstable against one.", "The hull is built from a list of measured and predicted phases of these elements, in the same method. Most of those were relaxed by a learned potential and then loosely by DFT, which in a few left the potential's cell as it was.", "In our tests the cohesive energies of 22 transition metals missed by 0.4 eV per atom on average, and a compound carries its elements' errors in proportion.", "The states at the Fermi level are averaged over about 0.1 eV.", "A label such as Ag1 counts that element's sites, in the structure's order.", "The formation energy is relative to fcc Ag, fcc In and trigonal Se."], "structure": {"cell": {"a": 7.326, "b": 12.797, "c": 7.252, "beta": 108.99}, "sites": [["Ag", "4a", 0, 0.0824, 0], ["Ag", "4a", 0.0129, 0.253, 0.5017], ["In", "4a", 0.0202, 0.4141, 0.0127], ["Se", "4a", 0.3919, 0.414, 0.1263], ["Se", "4a", 0.3856, 0.2512, 0.6268], ["Se", "4a", 0.3829, 0.0812, 0.1308]], "relaxed_in": "r²SCAN+rVV10", "before_relaxation": {"source": "a guess, made by putting other elements into a known structure and scaling its cell", "space_group": "Cc", "cell": {"a": 7.433, "b": 12.972, "c": 7.287, "beta": 108.87}, "sites": [["Ag", "4a", 0, 0.0837, 0], ["Ag", "4a", 0.0056, 0.2537, 0.5005], ["In", "4a", 0.0131, 0.4185, 0.0103], ["Se", "4a", 0.3657, 0.4148, 0.1163], ["Se", "4a", 0.3854, 0.2404, 0.615], ["Se", "4a", 0.387, 0.0743, 0.1413]]}}, "values": {"formation_energy_eV_per_atom": -0.296, "energy_above_hull_meV_per_atom": 72, "cohesive_energy_eV_per_atom": 3.14, "band_gap_eV": 0.0, "states_at_fermi_level_per_eV_per_atom": 0.52, "unenhanced_sommerfeld_coefficient_mJ_per_K2_per_mol_of_atoms": 1.23, "density_g_per_cm3": 5.86, "volume_Å3_per_atom": 26.78, "magnetic_order": "none", "dimensions_of_bonding": 3, "is_polar": true, "nearest_neighbours_Å": {"Ag–Se": 2.56, "In–Se": 2.58}, "neighbours": {"Ag1": "4 Se (1 at 2.56, 2 at 2.57 and 1 at 2.65 Å) [AgSe₄ tetrahedron, angles 106 to 113°]", "Ag2": "4 Se at 2.57 to 2.62 Å [AgSe₄ tetrahedron]", "In": "4 Se (2 at 2.58 and 2 at 2.62 Å) [InSe₄ tetrahedron, angles 106 to 112°]", "Se1": "3 Ag (1 at 2.56, 1 at 2.57 and 1 at 2.59 Å) and 1 In at 2.58 Å", "Se2": "3 Ag (2 at 2.57 and 1 at 2.58 Å) and 1 In at 2.58 Å", "Se3": "2 Ag at 2.62 and 2.65 Å and 2 In at 2.62 Å"}, "lowest_mixture_of_other_formulas": [{"formula": "AgInSe2", "space_group": "I-42d", "share_of_atoms": 0.667, "formation_energy_eV_per_atom": -0.499, "structure_is_from": "the Materials Project"}, {"formula": "AgSe2", "space_group": "Pa-3", "share_of_atoms": 0.167, "formation_energy_eV_per_atom": -0.088, "structure_is_by_analogy": true}, {"formula": "Ag2Se", "space_group": "P2_12_12_1", "share_of_atoms": 0.167, "formation_energy_eV_per_atom": -0.125, "structure_is_from": "the Materials Project"}], "energy_above_that_mixture_meV_per_atom": 72}, "notes_on_the_results": {"notes": ["Through its 4 Se, each Ag shares corners with 7 Ag (Ag–Se–Ag 107 to 113°) and 5 In. Through its 4 Se, In shares corners with 10 Ag and 2 In (In–Se–In 108°).", "Another structure of this formula, one from Alexandria in space group Fdd2, lies 1 meV per atom below the crystal, which counts as a tie, and has nearly the same volume.", "No lower state came from starting with parallel or opposed spins."], "on_the_method": {"known_error": "On compounds with a large volume per atom in our tests, it missed measured formation enthalpies by 0.06 eV per atom and volumes by 1.7% on average. Its competing phases and elements may have used any of our builds. Put on one zero, their energies agreed within 0.13 meV per atom in nine of ten, but about one magnetic run in fifty ended in another state."}}, "run_times": {"relaxation_and_ground_state": ["The learned potential PET-MAD, first guess at the structure, which DFT may not use (12 atoms): 10 s on 4 vCPUs (Intel Xeon).", "r²SCAN+rVV10 single point (12 atoms, 30 k-points, spin-polarised): 32 s on 4 vCPUs (AMD EPYC).", "r²SCAN+rVV10 single point, 11 runs: from 9 s (12 atoms, 5×5×5 k-mesh, light settings) to 32 s (24 atoms, 60 k-points, spin-polarised, light settings) on 16 vCPUs (AMD EPYC), summing to 3.9 min.", "r²SCAN+rVV10 relaxation (12 atoms, 5×5×5 k-mesh, 5 steps): 32 s on 16 vCPUs (AMD EPYC).", "r²SCAN+rVV10 single point with band energies (12 atoms, 135 k-points, bands at 241 k-points): 35 s on 16 vCPUs (AMD EPYC).", "Together these used 83 vCPU-minutes."]}}